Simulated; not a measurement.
{"formula": "LaPtCuAl5", "space_group": "Imm2", "property": "Bader charges", "method": {"name": "r²SCAN, with Bader's analysis of the density", "program": "our DFT code", "known_error": "In our tests on over 100 crystals, our DFT code's and VASP's mean charges of an element differed by 0.01 e in the median, and by about 0.3 e at most, in perchlorates, where our DFT code's match a calculation with all the electrons."}, "notes": ["Sites are numbered by element in the order of the structure's list, and are given only where an element's atoms differ by 0.05 e or more.", "A Bader charge is not an oxidation state: in a salt it's usually smaller, and in an alloy it also counts how the atoms share the space.", "Our own script averages the atoms' charges, and gives any maximum of the density on a bond between two like atoms of a non-metal or metalloid to those atoms.", "Electrons between the atoms, as in an electride, count as an atom's unless the density has a maximum there.", "The values leave out spin–orbit coupling."], "values": {"mean_charges_e": {"La": 1.48, "Pt": -4.33, "Cu": -2.68, "Al": 1.11}, "charges_of_unlike_sites_e": {"Al1": 1.15, "Al2": 0.95, "Al3": 1.23}, "mean_basin_volumes_Å3": {"La": 22.6, "Pt": 37.2, "Cu": 26.0, "Al": 11.8}}, "structure": {"cell": {"a": 4.098, "b": 7.202, "c": 9.815}, "sites": [["La", "2a", 0, 0, 0], ["Pt", "2b", 0, 0.5, 0.2338], ["Cu", "2b", 0, 0.5, 0.7494], ["Al", "2b", 0, 0.5, 0.9883], ["Al", "4d", 0, 0.1873, 0.3434], ["Al", "4d", 0, 0.1883, 0.6486]], "relaxed_in": "r²SCAN", "starting_structure": "a calculated one from the Open Quantum Materials Database"}, "ground_state": {"method": "r²SCAN", "program": "our DFT code", "energy_above_hull_meV_per_atom": 18, "magnetic_order": "none"}, "run_times": {"this_property": ["Our DFT code, r²SCAN single point with Bader charges (8 atoms, 640 k-points): 37 s on 4 vCPUs (AMD EPYC)."]}}